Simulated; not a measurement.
{"formula": "AgPd2AuO4", "space_group": "P2/m", "property": "plasma frequency and Fermi velocity", "method": {"name": "r²SCAN", "program": "The DFT code and BoltzTraP2 26.3.1", "known_error": "In our tests on 28 metals, its plasma frequencies missed the measured ones by 13% in the median and were mostly too high, most of all in the magnets Fe and FeSn, at 1.7 and 2.6 times the measured."}, "notes": ["BoltzTraP2 interpolated the bands from 1342 irreducible k-points. The sums over the Fermi surface are at 300 K, without spin–orbit coupling. The plasma frequency is Drude's, unscreened. All electrons are taken to have one mean free path λ, which isn't calculated. Correlations that make electrons heavier are left out.", "The remaining notes are on the crystal's structure and ground state.", "r²SCAN puts Cu's and Ag's filled d levels too high, so such a compound's gap is typically 0.8 to 1.5 eV too narrow, and can close."], "caution": "Some of these results are doubtful; see the notes after them.", "values": {"plasma_frequency_eV": 0.44, "rms_fermi_velocity_1e5_m_per_s": 1.4, "resistivity_times_mean_free_path_1e-16_ohm_m2": 396, "lowest_plasma_frequency_eV": 0.25, "highest_plasma_frequency_eV": 0.57, "resistivity_times_mean_free_path_along_best_axis_1e-16_ohm_m2": 250, "resistivity_times_mean_free_path_along_worst_axis_1e-16_ohm_m2": null}, "structure": {"cell": {"a": 6.331, "b": 3.031, "c": 6.332, "beta": 119.63}, "sites": [["Ag", "1a", 0, 0, 0], ["Pd", "1f", 0, 0.5, 0.5], ["Pd", "1g", 0.5, 0, 0.5], ["Au", "1d", 0.5, 0, 0], ["O", "2m", 0.1467, 0, 0.7406], ["O", "2n", 0.2574, 0.5, 0.3986]], "relaxed_in": "r²SCAN", "starting_structure": "a calculated one, made by putting other elements into a structure from the Materials Project or the Crystallography Open Database and relaxing it with the learned potential PET-OMat"}, "ground_state": {"method": "r²SCAN", "program": "dft", "energy_above_hull_meV_per_atom": 12, "magnetic_order": "none"}, "notes_on_the_results": {"notes": ["The plasma frequency is 0.57 eV along b, 0.43 at 8° from [101] and 0.25 at 8° from [10−1], with a root mean square of 0.44. On their own k-mesh, these sums have 0.049 states per eV and atom at the Fermi level.", "The resistivity times λ is 250 × 10⁻¹⁶ Ω m² along b, 381 at 8° from [101] and 1100 at 8° from [10−1], with a harmonic mean of 396. A product of over 999 isn't given as a value, since it is only rough, and the k-mesh's noise can make it far too low.", "In this method it has few carriers, whose number rests on a slight overlap of the bands, so these figures are only rough."]}, "run_times": {"this_property": ["r²SCAN single point with band energies, 5 runs (8 atoms, 420 k-points): from 9 s (bands at 192 k-points) to 16 s (bands at 1,342 k-points) on 16 vCPUs (AMD EPYC), summing to 56 s.", "BoltzTraP2, band interpolation and Boltzmann transport, 3 runs (8 atoms, 3 bands): from 4 s (192 irreducible k-points) to 11 s (1,342 irreducible k-points) on 4 vCPUs (AMD EPYC), summing to 20 s.", "Together these used 16 vCPU-minutes."]}}